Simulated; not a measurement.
{"formula": "BiGeTe3", "space_group": "P-31m", "property": "Seebeck coefficient against doping and temperature", "of": {"carriers": "electrons"}, "method": {"name": "Boltzmann equation at a constant relaxation time, on HSE06's bands with spin–orbit coupling, as our own script fitted them to its levels and r²SCAN's", "program": "The DFT code and BoltzTraP2 26.3.1", "known_error": "In our tests on five undoped semimetals at 300 K, it had the wrong sign in two, and missed the measured coefficients by 8 to 79 μV/K, while it gave another, Fe₂VAl, a false gap of about 1 eV. In later tests with the DFT code on ScAs and WSi₂, whose bands overlap by over 1 eV, it had the right signs, and missed their small coefficients by up to 7 μV/K. In our tests on 16 doped crystals with gaps under 1 eV in r²SCAN, it missed 66 measured coefficients by 20 μV/K in the median, and nine in ten by under 70."}, "notes": ["BoltzTraP2 interpolated the bands from 108 k-points that symmetry leaves distinct, and misses further points near the edges by about 2 meV.", "The undoped values hang on the gap, and the coefficient above all on the assumption that electrons and holes have the same relaxation time.", "Each mass is that of one parabolic band with as many electrons and the same conductivity or Seebeck coefficient. Those are of the electrons alone, and count the undoped crystal's own among them.", "The values without an axis are for grains of all orientations side by side.", "While one sign of carrier conducts, the coefficient depends on how the relaxation time changes with energy, and not on its length. The second set of values has scattering in proportion to the density of states, which in doped crystals missed measurements by more, nearly always falling short, and sometimes had the wrong sign.", "Doping only moves the Fermi level in the static crystal's bands, which is crude at 10²¹ per cm³. Phonon drag and polarons are left out, and whether the crystal can be so doped or so heated isn't calculated.", "The remaining notes are on the crystal's structure and ground state.", "Without spin–orbit coupling, the gap in r²SCAN+rVV10 of a compound of Pb, Bi or Po can be far wider than the real one, as it is in PbTe and Bi₂Te₃.", "With spin–orbit coupling a gap in r²SCAN+rVV10 is usually too narrow, so it needn't be nearer the real one than the gap without."], "caution": "Some of these results are doubtful; see the notes after them.", "values": {"net_doping_per_cm3": [1e+18, 1e+19, 1e+20, 1e+21], "seebeck_coefficient_microvolt_per_K": {"300 K": [-165, -74, -50, null], "600 K": [-130, -145, -96, null], "900 K": [-80, -153, -139, null]}, "seebeck_coefficient_with_scattering_by_density_of_states_microvolt_per_K": {"300 K": [-77, -11, 14, null], "600 K": [-95, -38, 19, null], "900 K": [-81, -61, 9, null]}, "seebeck_coefficient_by_axis_microvolt_per_K": {"a": {"300 K": [-169, -75, -46, null], "600 K": [-158, -145, -89, null], "900 K": [-110, -163, -130, null]}, "c": {"300 K": [-139, -66, -84, null], "600 K": [39, -139, -142, null], "900 K": [77, -85, -191, null]}}, "conductivity_over_relaxation_time_1e18_per_ohm_m_s": {"300 K": [0.34, 2.1, 11, null], "600 K": [0.61, 1.9, 11, null], "900 K": [1.5, 2.1, 9.8, null]}, "conductivity_over_relaxation_time_by_axis_1e18_per_ohm_m_s": {"a": {"300 K": [0.46, 2.9, 15, null], "600 K": [0.78, 2.6, 14, null], "900 K": [1.9, 2.8, 13, null]}, "c": {"300 K": [0.12, 0.58, 4.1, null], "600 K": [0.25, 0.54, 4.1, null], "900 K": [0.74, 0.8, 4.1, null]}}, "undoped_seebeck_coefficient_microvolt_per_K": {"300 K": -117, "600 K": -91, "900 K": -66}, "undoped_seebeck_coefficient_with_scattering_by_density_of_states_microvolt_per_K": {"300 K": -130, "600 K": -102, "900 K": -83}, "undoped_seebeck_coefficient_by_axis_microvolt_per_K": {"a": {"300 K": -160, "600 K": -129, "900 K": -99}, "c": {"300 K": 78, "600 K": 110, "900 K": 96}}, "undoped_conductivity_over_relaxation_time_1e18_per_ohm_m_s": {"300 K": 0.074, "600 K": 0.52, "900 K": 1.5}, "undoped_conductivity_over_relaxation_time_by_axis_1e18_per_ohm_m_s": {"a": {"300 K": 0.091, "600 K": 0.66, "900 K": 1.8}, "c": {"300 K": 0.04, "600 K": 0.25, "900 K": 0.75}}, "undoped_carriers_of_each_sign_per_cm3": {"300 K": 1.4e+17, "600 K": 1.7e+18, "900 K": 6.7e+18}, "fermi_level_above_the_conduction_band_bottom_eV": {"300 K": [0.04, 0.16, 0.39, null], "600 K": [0.02, 0.13, 0.36, null], "900 K": [0.04, 0.09, 0.32, null]}, "conductivity_mass_in_electron_masses": {"300 K": [0.083, 0.13, 0.25, null], "600 K": [0.12, 0.15, 0.26, null], "900 K": [0.18, 0.19, 0.29, null]}, "seebeck_mass_in_electron_masses": {"300 K": [0.074, 0.12, 0.37, null], "600 K": [0.11, 0.14, 0.37, null], "900 K": [0.18, 0.2, 0.4, null]}, "highest_power_factor_over_relaxation_time_1e10_W_per_m_K2_s": {"300 K": 3.8, "600 K": 14, "900 K": 26}, "doping_at_that_power_factor_per_cm3": {"300 K": 3e+20, "600 K": 3e+20, "900 K": 4e+20}, "seebeck_coefficient_at_that_power_factor_microvolt_per_K": {"300 K": -41, "600 K": -76, "900 K": -99}, "with_a_coefficient_of_at_least_100_microvolt_per_K": {"highest_power_factor_over_relaxation_time_1e10_W_per_m_K2_s": {"300 K": 1.1, "600 K": 8.3, "900 K": 26}, "doping_at_that_power_factor_per_cm3": {"300 K": 4e+18, "600 K": 7e+19, "900 K": 4e+20}, "seebeck_coefficient_at_that_power_factor_microvolt_per_K": {"300 K": -100, "600 K": -100, "900 K": -100}}, "gap_of_these_bands_eV": 0.08}, "structure": {"cell": {"a": 7.359, "c": 7.258}, "sites": [["Bi", "2c", "1/3", "2/3", 0], ["Ge", "2e", 0, 0, 0.1661], ["Te", "6k", 0.3349, 0, 0.277]], "relaxed_in": "r²SCAN+rVV10", "starting_structure": "a calculated one, made by putting other elements into a structure from the Materials Project or the Crystallography Open Database and relaxing it with the learned potential PET-OMat"}, "ground_state": {"method": "r²SCAN+rVV10", "program": "dft", "energy_above_hull_meV_per_atom": 0, "magnetic_order": "none"}, "notes_on_the_results": {"notes": ["The bands are r²SCAN's, corrected by a fit to HSE06's own levels at 46 k-points. Near the edges the fit misses a point that is left out of it by about 14 meV, on average.", "The bands have a gap of 0.08 eV, against next to no gap or overlap in r²SCAN with spin–orbit coupling. A narrow gap or an overlap can change much with the method, and these results with it. HSE06 was made self-consistent on a thin k-mesh, which can widen a narrow gap by about 0.05 eV.", "Within 0.3 eV of their bottom, the conduction bands have minima at A (one valley). Valleys with a barrier of under 15 meV between them count as one.", "The undoped crystal's own electrons and holes change the coefficient by 10 μV/K or more up to 10¹⁸ per cm³ at 600 K and up to 10¹⁹ at 900 K, and the second set's often at heavier doping and lower temperature too. Those values hang on the gap, and on giving electrons and holes the same relaxation time.", "A null Seebeck coefficient at one doping is where the Fermi level would lie over 0.5 eV beyond the gap, which wasn't calculated.", "The highest power factor is sought among the dopings of 10¹⁷ to 10²¹ per cm³ that give the coefficient the carriers' own sign, and leave the Fermi level within 0.5 eV of the gap. At 300, 600 and 900 K it is still rising at one of those limits. At 300, 600 and 900 K its coefficient is under 100 μV/K in size, so the carriers' own conduction of heat would leave a poor thermoelectric."]}, "run_times": {"this_property": ["r²SCAN single point, 2 runs (10 atoms): 6 s (36 k-points) and 9 s (5×5×5 k-mesh) on 4 vCPUs (AMD EPYC).", "r²SCAN single point with band energies (10 atoms, 81 k-points, bands at 66 k-points): 9 s on 16 vCPUs (AMD EPYC).", "r²SCAN single point with band energies, 2 runs (10 atoms, 81 k-points): 10 s (bands at 22 k-points) and 10 s (bands at 21 k-points) on 4 vCPUs (AMD EPYC).", "r²SCAN+SOC single point with band energies, 6 runs (10 atoms, 4×4×4 k-mesh): from 12 s (bands at 4 k-points) to 34 s (bands at 49 k-points) on 16 vCPUs (AMD EPYC), summing to 2.1 min.", "Gaussian-process model of a hybrid's correction to the bands, 4 runs: 1 s each on 4 vCPUs (AMD EPYC), summing to 4 s.", "HSE06+SOC single point with band energies, 3 runs (10 atoms, 12 k-points, light settings): from 1.8 min (bands at 12 k-points) to 2.3 min (bands at 18 k-points) on 32 vCPUs (AMD EPYC), summing to 6.0 min.", "BoltzTraP2, band interpolation and Boltzmann transport (10 atoms, 7 bands, 108 irreducible k-points): 6 s on 4 vCPUs (AMD EPYC).", "BoltzTraP2, band interpolation and search for valleys (10 atoms, 7 bands, 108 irreducible k-points): 4 s on 4 vCPUs (AMD EPYC).", "Together these used 3.9 vCPU-hours."]}}